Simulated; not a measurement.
{"formula": "Cs3Rb4KF8", "space_group": "R-3m", "property": "effective masses", "method": {"name": "r²SCAN without spin–orbit coupling or phonons, as the bare bands' conductivity masses, averaged over each edge's carriers at 300 K", "program": "The DFT code and BoltzTraP2 26.3.1", "known_error": "We have no test on bands as narrow as its holes', whose masses depend strongly on the functional, and whose real carriers often hop as small polarons, while in our tests the electrons' masses of 12 semiconductors were 8% off HSE06's."}, "notes": ["A carrier's mass is the harmonic mean over directions.", "The distance to the next band is the least at one k-point, among the states within 0.1 eV of the edge.", "The calculated cell is nearly 4 copies of a smaller one. That folds the bands, so the next band can be the same one, brought from another wavevector.", "The remaining notes are on the crystal's structure and ground state.", "The gap of a halide in r²SCAN is typically 25 to 35% too narrow, by our tests."], "values": {"electron_mass_mₑ": 0.47, "electron_density_of_states_mass_mₑ": 0.46, "effective_density_of_conduction_states_at_300_K_per_cm3": 7.9e+18, "distance_to_the_next_conduction_band_eV": 0.4, "hole_mass_mₑ": 3.5, "hole_masses_by_direction_mₑ": {"in the ab plane": 3.5, "along c": 3.6}, "hole_density_of_states_mass_mₑ": 11, "effective_density_of_valence_states_at_300_K_per_cm3": 9e+20, "distance_to_the_next_valence_band_eV": 0.0}, "structure": {"cell": {"a": 8.138, "c": 19.907}, "sites": [["Cs", "9d", 0.5, 0, 0.5], ["Rb", "3a", 0, 0, 0], ["Rb", "9e", 0.5, 0, 0], ["K", "3b", 0, 0, 0.5], ["F", "6c", 0, 0, 0.2561], ["F", "18h", 0.1599, 0.8401, 0.5854]], "relaxed_in": "r²SCAN", "starting_structure": "a calculated one from the Alexandria database"}, "ground_state": {"method": "r²SCAN", "program": "dft", "energy_above_hull_meV_per_atom": 17, "magnetic_order": "none"}, "notes_on_the_results": {"notes": ["Two bands meet at the valence top, to within 5 meV."]}, "run_times": {"this_property": ["r²SCAN single point with band energies, 2 runs (16 atoms, 3×3×3 k-mesh): 13 s (bands at 19 k-points) and 14 s (bands at 22 k-points) on 4 vCPUs (Intel Xeon).", "r²SCAN single point with band energies, 4 runs (16 atoms, 3×3×3 k-mesh): from 13 s (bands at 125 k-points) to 24 s (bands at 320 k-points) on 16 vCPUs (Intel Xeon), summing to 77 s.", "BoltzTraP2, band interpolation and Boltzmann transport (16 atoms, 18 bands, 400 irreducible k-points): 10 s on 4 vCPUs (AMD EPYC).", "Together these used 23 vCPU-minutes."]}}